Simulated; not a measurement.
{"formula": "BaAu2O2", "space_group": "I4_1/amd", "property": "effective masses", "method": {"name": "r²SCAN without spin–orbit coupling or phonons, as the bare bands' conductivity masses, averaged over each edge's carriers at 300 K", "program": "The DFT code and BoltzTraP2 26.3.1", "known_error": "In our tests against HSE06 with spin–orbit coupling, r²SCAN's mean masses were 8% off for the electrons of 12 semiconductors and 13% off for the holes of nine, which were mostly too light."}, "notes": ["A carrier's mass is the harmonic mean over directions.", "The distance to the next band is the least at one k-point, among the states within 0.1 eV of the edge.", "Spin–orbit coupling on its heavy atoms can change the masses markedly.", "The remaining notes are on the crystal's structure and ground state.", "In our tests on compounds of Rh, Ir, Pd, Pt or Au with oxygen or a halogen, the gap in r²SCAN was typically 30 to 50% narrower than HSE06's, which may itself be too wide.", "With spin–orbit coupling a gap in r²SCAN is usually too narrow, so it needn't be nearer the real one than the gap without."], "values": {"electron_mass_mₑ": 0.37, "electron_masses_by_direction_mₑ": {"in the ab plane": 0.3, "along c": 0.65}, "electron_density_of_states_mass_mₑ": 0.38, "effective_density_of_conduction_states_at_300_K_per_cm3": 5.8e+18, "conduction_bottom_at": "Γ", "distance_to_the_next_conduction_band_eV": 0.23, "hole_mass_mₑ": 1.3, "hole_masses_by_direction_mₑ": {"in the ab plane": 1.1, "along c": 2.5}, "hole_density_of_states_mass_mₑ": 2.1, "effective_density_of_valence_states_at_300_K_per_cm3": 7.4e+19, "valence_top_at": "Γ", "distance_to_the_next_valence_band_eV": 0.0}, "structure": {"origin_choice": 2, "cell": {"a": 6.006, "c": 10.615}, "sites": [["Ba", "4a", 0, 0.75, 0.125], ["Au", "8d", 0, 0, 0.5], ["O", "8e", 0, 0.25, 0.121]], "relaxed_in": "r²SCAN", "starting_structure": "a calculated one from the Open Quantum Materials Database"}, "ground_state": {"method": "r²SCAN", "program": "dft", "energy_above_hull_meV_per_atom": 77, "magnetic_order": "none"}, "notes_on_the_results": {"notes": ["Two bands meet at the valence top, to within 5 meV.", "The remaining notes are on the crystal's structure and ground state.", "The crystal's relaxation began in space group C2/c with 10 atoms in the primitive cell, and ended within 0.03 Å of the higher symmetry of space group I4_1/amd."]}, "run_times": {"this_property": ["r²SCAN single point with band energies, 2 runs (10 atoms, 60 k-points): 16 s (bands at 1 k-point) and 31 s (bands at 78 k-points) on 4 vCPUs (AMD EPYC).", "r²SCAN single point with band energies, 4 runs (10 atoms, 60 k-points): from 15 s to 21 s (both of those: bands at 320 k-points) on 16 vCPUs (AMD EPYC), summing to 74 s.", "BoltzTraP2, band interpolation and Boltzmann transport (10 atoms, 5 bands, 596 irreducible k-points): 6 s on 4 vCPUs (Intel Xeon).", "Together these used 23 vCPU-minutes."]}}